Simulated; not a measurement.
{"title": "Diffusion of Ni through Ru₂Al₃, by Ru vacancies", "series": ["Guests in Ru₂Al₃, on the Ru site", "Ni in intermetallic compounds, on a host atom's site"], "method": "Plane-wave PAW DFT in our DFT code, in a neutral periodic cell of the ideal crystal, of fixed size, at 0 K, with no zero-point energy or spin–orbit coupling. The learned potential PET-MAD-S 1.6 proposed starting structures, and gives none of the values. r²SCAN relaxed them with quicker settings: a 2×2×2 k-mesh, a smearing of 0.2 eV, coarser grids, larger cores for a host's late metals, and plane waves that fade out around 390 eV. r²SCAN's energies are single points at those structures, on a 5×5×5 mesh (interpolated from a coarser one) with that cutoff at 510 eV and a search for lower electronic and magnetic states, and are extrapolated from a smearing of 0.1 eV to none. PBEsol, RPBE and optB86b-vdW gave single points on the coarse mesh, with spin only where r²SCAN has moments and with those structures stretched to each one's own lattice, and take r²SCAN's correction for the mesh.", "search": "The potential found 21 forms and tried 61 paths between them. r²SCAN then made 13 relaxations, screened the saddles that could matter by single points, and made 5 climbing-image elastic bands, from bent starts. No saddle's vibrations were calculated. The search allows one vacancy, within 5.5 Å of the guest, and at most one host atom on a wrong site, so it leaves out clusters of vacancies. This is diffusion through the perfect lattice, while in a real film grain boundaries are often much faster.", "definitions": "The migration barrier is the highest saddle of the lowest path found on which the guest can travel without end, over the defect's lowest form. The pair has to travel as a whole, so the vacancy must also get round the guest, or leave it and come back. A binding energy is positive where the two attract. The activation energies are the highest saddle over the lone guest on its site, with and without the cost of making the vacancy, and hold at low temperature while few guests are paired. But where a vacancy costs less than the binding energy, most guests on these sites are paired in equilibrium, so the one with equilibrium vacancies counts from the pair, and equals the migration barrier. Clusters aren't allowed for. A guest that prefers another sort of site has to pay that difference too. A removed host atom goes to a reservoir at either of two limits. Each is where the host meets that pure element (hexagonal close-packed Ru; face-centred cubic Al) or, if that comes first, where the other element's vacancies cost nothing. Each method has its own limits, which are named as in r²SCAN. These are outer bounds, which ignore antisites, the host's other compounds and any that the guest would form. A relaxation volume is by how much the defect would swell the crystal at a fixed shape (which the bulk modulus also assumes), and directions are on the conventional cell's three axes.", "known_errors": "Against measurements, the main method's activation energies with equilibrium vacancies, taken at a pure element's chemical potential or midway between the two and not at these records' narrower limits, were 51% off on average (2.25 eV, and at worst 101% too high, for Mo in MoSi₂) for 10 cases in TiC, ZrC, NbC, NiAl, MoSi₂, TiSi₂, CoSi₂ and TiN, and 9 were too high. That misses our mark for the values. The other functionals erred alike. The cell's size and the search's limits explain a part. The rest, which wasn't tested, is probably that real samples are off stoichiometry, and diffuse by clusters of defects or along boundaries. So diffusion in a real film may be many decades faster. The barrier wasn't checked apart from the other terms. In tests, a final mesh 1.6 times as dense moved 9 barriers by 0.01 eV on average (0.4% of their size, and 0.03 eV at most), and 21 vacancies' formation energies by 0.03 eV on average (1.4% of their size, and 0.13 eV at most). Cells of twice the size moved 14 barriers by 0.09 eV on average (3.0% of their size, and 0.39 eV at most), and 12 vacancies' formation energies by 0.07 eV on average (2.3% of their size, and 0.29 eV at most). VASP in our DFT code's place moved 7 barriers by 0.01 eV on average (0.3% of their size, and 0.02 eV at most), and 4 vacancies' formation energies by 0.01 eV on average (0.3% of their size, and 0.02 eV at most). The search can miss a lower path or form. Of 53 routes that a test searched again, twice as hard and with other potentials, 4 ended with a saddle or a resting form over 0.1 eV lower, and 2 with one that much higher, by up to 23% of the barrier. Binding energies are less sure in proportion. The denser mesh moved 7 of them by 0.03 eV on average (9% of their size, and 0.06 eV at most), and the larger cells moved 10 by 0.04 eV (10%, and 0.14 eV at most).", "doubts": ["Some of these results are doubtful; see the notes after them."], "host": {"name": "Ru₂Al₃", "structure": "Os₂Al₃ type", "space_group": "I4/mmm (139)", "r²SCAN lattice constants, Å": [3.077, 3.077, 14.287], "r²SCAN bulk modulus, GPa": 194, "supercell": "125 sites, at least 13.01 Å from their images", "formation energy, eV per atom": {"r²SCAN": -0.77, "PBEsol": -0.67, "RPBE": -0.67, "optB86b-vdW": -0.67}, "r²SCAN mean Bader charges, e": {"Ru": -2.96, "Al": 1.98}, "r²SCAN chemical potentials, in eV from the pure elements'": {"Ru-rich": {"Ru": 0.0, "Al": -1.28}, "Al-rich": {"Ru": -1.92, "Al": 0.0}}}, "values": {"migration barrier, eV": {"r²SCAN": 3.33, "PBEsol": 3.29, "RPBE": 3.04, "optB86b-vdW": 3.17}, "vacancy's formation energy, eV": {"against pure Ru": {"r²SCAN": 2.63, "PBEsol": 2.42, "RPBE": 2.33, "optB86b-vdW": 2.38}, "Ru-rich": {"r²SCAN": 2.63, "PBEsol": 2.42, "RPBE": 2.33, "optB86b-vdW": 2.38}, "Al-rich": {"r²SCAN": 0.71, "PBEsol": 0.74, "RPBE": 0.64, "optB86b-vdW": 0.71}}, "activation energy with equilibrium vacancies, eV": {"Ru-rich": {"r²SCAN": 5.73, "PBEsol": 5.48, "RPBE": 5.16, "optB86b-vdW": 5.31}, "Al-rich": {"r²SCAN": 3.82, "PBEsol": 3.8, "RPBE": 3.48, "optB86b-vdW": 3.64}}, "binding energy of the lowest pair, eV": {"r²SCAN": 0.23, "PBEsol": 0.23, "RPBE": 0.21, "optB86b-vdW": 0.23}, "activation energy at a fixed concentration of vacancies, eV": {"r²SCAN": 3.11, "PBEsol": 3.06, "RPBE": 2.83, "optB86b-vdW": 2.93}, "r²SCAN binding energy of a pair 5.3 Å apart, partly with the quicker settings, eV": -0.01, "the path's highest hop that moves the guest": {"in which": "the guest moves 3.18 Å", "its top over the lowest pair, eV": {"r²SCAN": 2.66, "PBEsol": 2.62, "RPBE": 2.39, "optB86b-vdW": 2.48}}, "directions": "That barrier is for travel within the (0 0 1) plane or any equivalent. A vacancy that goes further than 5.5 Å from the guest wasn't tried, and might open more directions at that barrier.", "migration barrier in all three dimensions (an upper bound), eV": {"r²SCAN": 6.19, "PBEsol": 6.07, "RPBE": 5.68, "optB86b-vdW": 5.83}, "agreement": "r²SCAN, PBEsol, RPBE and optB86b-vdW put the migration barrier from 3.04 to 3.33 eV, a spread of 9% of r²SCAN's value."}, "rates": {"about": "Each is log₁₀ of a rate in s⁻¹, as ν exp(−E/kT) with that functional's energy. ν is 4.1 THz, the frequency in a sine-shaped well of the limiting hop's r²SCAN height, length and mass. That leaves out the entropy and the number of equivalent hops, which can add two or more decades, and an error of 0.1 eV is 0.75 decades at 400 °C.", "one pair's passages over the highest saddle": {"100 °C": {"r²SCAN": -32.4, "PBEsol": -31.8, "RPBE": -28.5, "optB86b-vdW": -30.1}, "400 °C": {"r²SCAN": -12.3, "PBEsol": -12.0, "RPBE": -10.2, "optB86b-vdW": -11.1}, "800 °C": {"r²SCAN": -3.0, "PBEsol": -2.8, "RPBE": -1.7, "optB86b-vdW": -2.3}}}, "the lowest form, in r²SCAN": {"form": "The guest is on a site of Ru, 0.06 Å from its centre. Empty site: Ru (3.1 Å from the guest).", "guest's nearest atoms' distances, Å": {"Al": [2.49, 2.49, 2.49, 2.49, 2.64, 2.64, 2.7, 2.7, 2.99], "Ru": [2.92, 2.99, 2.99, 3.0]}, "guest's Bader charge, e": -1.74, "guest's Bader volume, Å³": 19.5, "guest's moment, μB": 0.0, "relaxation volume, Å³": -4.0, "atoms around the guest (x y z from it, Å)": "Al -1.48 -1.51 1.31; Al -1.48 1.51 1.31; Al 1.65 -1.41 1.21; Al 1.65 1.42 1.22; Al -1.52 -1.56 -1.49; Al -1.52 1.56 -1.49; Al 1.58 -1.58 -1.53; Al 1.57 1.58 -1.53; Ru 0.05 0.00 -2.92; Al 0.10 0.00 2.98; Ru 0.07 -2.99 0.05; Ru 0.07 2.99 0.05; Ru -3.00 0.00 0.03"}, "the highest saddle, in r²SCAN": {"on a hop in which": "an atom of Ru moves 3.02 Å", "that atom's nearest atoms' distances, Å": {"Al": [2.31, 2.33, 2.43, 2.44]}, "guest's nearest atoms' distances, Å": {"Al": [2.47, 2.49, 2.5, 2.5, 2.62, 2.64, 2.64, 2.69, 3.05], "Ru": [2.96, 2.98, 2.99, 3.0]}, "guest's Bader charge, e": -1.6, "guest's Bader volume, Å³": 18.5, "guest's moment, μB": 0.0, "relaxation volume, Å³": 1.2, "atoms around the guest (x y z from it, Å)": "Al 1.32 -1.45 1.50; Al 1.68 1.38 1.22; Al -1.49 1.52 1.31; Al -1.49 -1.51 1.33; Al 1.43 -1.52 -1.59; Al -1.51 1.57 -1.49; Al -1.52 -1.55 -1.51; Al 1.62 1.54 -1.50; Ru 0.03 0.03 -2.96; Ru 0.10 2.97 0.06; Ru 0.09 -2.98 0.04; Ru -3.00 0.00 0.04; Al 0.02 0.07 3.05"}, "path": {"about": "Energies here are r²SCAN's with the quicker settings, over form A, which is the lowest with the final ones. These hops can be repeated without end, and each round advances the guest by 2.18 Å along [1 1 0] on average.", "forms": {"A": {"energy, eV": 0.0, "form": "The guest is on a site of Ru, 0.06 Å from its centre. Empty site: Ru (3.1 Å from the guest)."}, "B": {"energy, eV": 0.25, "form": "The guest is on a site of Ru, 0.04 Å from its centre. Empty site: Ru (4.3 Å from the guest)."}}, "hops": [{"from": "A", "to": "B", "in which": "an atom of Ru moves 3.02 Å", "top, eV": 3.21}, {"from": "B", "to": "A", "in which": "an atom of Ru moves 3.02 Å", "top, eV": 3.21}, {"from": "A", "to": "A", "in which": "the guest moves 3.18 Å", "top, eV": 2.6}]}, "notes_on_the_results": {"doubts": ["A host atom's hop limits the path, and atoms can take wrong sites well under its top. Cycles with two host atoms on wrong sites weren't tried, so the barrier is an upper bound."]}, "run_times": ["r²SCAN relaxation of the perfect supercell, in our DFT code (125 atoms): 48 s on 16 vCPUs (AMD EPYC).", "r²SCAN single points at the full cutoff, on the fine mesh with a search for lower electronic states, and on the coarse mesh, in our DFT code, 9 runs (124 to 125 atoms): 32 to 39 s each on one H100.", "single points in PBEsol, RPBE, optB86b-vdW, in our DFT code, 4 runs (124 to 125 atoms): 11 to 40 s each on one H100.", "relaxations of a reference crystal or molecule in each functional, in our DFT code, 8 runs (1 to 5 atoms): 6 to 80 s each on 8 vCPUs (AMD EPYC, AMD EPYC 9755, Intel Xeon).", "a search for forms and paths with the learned potential PET-MAD-S 1.6, which only proposes structures (124 atoms): 1,463 s on 8 vCPUs (Intel Xeon).", "a stretch of the search for the lowest path, which is many r²SCAN relaxations and elastic bands, in our DFT code (124 atoms): 105 s on one H100.", "a search for single sites' forms with the learned potential PET-MAD-S 1.6, which only proposes structures, 2 runs (124 to 125 atoms): 141 to 248 s each on 4 vCPUs (AMD EPYC, Intel Xeon).", "r²SCAN relaxations of one site, in our DFT code, 2 runs (124 to 125 atoms): 99 to 160 s each on 8 vCPUs (AMD EPYC, AMD EPYC 9755)."]}